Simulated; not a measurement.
{"guest": "Nb", "face": "Mo₃Si(110)", "about": "Nb in place of Si, from the face inwards. That bears on whether it gathers at the face of a growing film of Mo3Si, or is buried in it. The face was cut from the crystal with a = 4.89 Å, with Si outermost.", "method": "Plane-wave PAW DFT in VASP 6.6.1, with its usual datasets at 450 eV. rev-vdW-DF2 made the structures, from the proposals of the learned potential PET-MAD. RPBE, BEEF-vdW and r²SCAN+rVV10 are single points on those, with all lengths scaled to each one's own lattice. The face is an ideal one, in a small cell with no other defect, and energies are electronic unless they say otherwise. The slab is Mo36Si16, 10.1 Å thick with its lowest 16 atoms held, in a cell of 0.68 nm² by 23.9 Å. Its k-mesh is 3×3 for structures and 4×4 shifted for energies, which are extrapolated from a Gaussian smearing of 0.2 eV, and have a dipole correction. The slab's runs have no spin, and each state was tested for a magnet from one start in rev-vdW-DF2. Against rev-vdW-DF2's, lengths are +0.8% in RPBE, +0.4% in BEEF-vdW, -0.2% in r²SCAN+rVV10. The guest is counted from solid Nb, and the atom that it replaces from solid Si, which needn't be in equilibrium with this compound.", "search": "One Si atom was replaced in each of 2 of its planes. At each site, PET-MAD relaxed 32 starts up to 1.5 Å off the site, and DFT the lowest one or two that stayed within 2.4 Å of it and left the other atoms on theirs. Any structure in which whole planes of the film had slid was set aside, even if lower, since these values are for the unfaulted film. The guest may be lower between the atoms, on top of the face, or where a neighbour has filled the site, none of which is sought here, and nor is any barrier.", "known_errors": ["Our check against measurements, mostly quoted ones, had only lone atoms in pure metals, with no halogen and only two on a lattice site. It added the interstitials' zero-point energies. For the deepest H's energy against the enthalpy of solution in the bulk, in 14 cases (H), rev-vdW-DF2 was off by a mean 0.11 eV (24% of their mean size), and by 21% in the changes between them, which met our mark. The first figure is 42% in RPBE, 52% in BEEF-vdW and 23% in r²SCAN+rVV10. For the face's state against the deepest, beside the enthalpy of segregation, in 15 cases (C, S, Si and H), rev-vdW-DF2 was off by a mean 0.29 eV (23% of their mean size), and by 56% in the changes between them, which missed our mark. The first figure is 25% in RPBE, 25% in BEEF-vdW and 30% in r²SCAN+rVV10. Those on a lattice site were off by 0.70 eV (50%) and 0.75 eV (79%), against measurements that we had marked beforehand as weak.", "In random samples, the differences between a case's states and tops moved by a mean 0.01 eV (1% of their mean size) and at most 0.10 eV, in 174 cases, with two more k-points each way in rev-vdW-DF2. Lone atoms' formation energies then moved by a mean 0.01 eV (1% of their mean size) and at most 0.14 eV, in 171 cases. The Bader charges' grid wasn't tested.", "Our DFT code, a second code with its own datasets, differed on the energies between states and tops by a mean 0.02 eV (1% of their mean size) and at most 0.14 eV, in 122 cases, and in r²SCAN+rVV10 by a mean 0.02 eV (1% of their mean size) and at most 0.15 eV, in 122 cases. It didn't repeat the formation energies.", "On lattice sites, a larger slab moved those differences in rev-vdW-DF2 by a mean 0.11 eV (13% of their mean size) and at most 0.53 eV, in 18 cases, and the formation energies by a mean 0.09 eV (5% of their mean size) and at most 0.59 eV, in 20 cases.", "Between the atoms, a larger slab moved those differences in rev-vdW-DF2 by a mean 0.08 eV (4% of their mean size) and at most 0.37 eV, in 9 cases, and the formation energies by a mean 0.05 eV (4% of their mean size) and at most 0.20 eV, in 9 cases.", "With three times the starts, on the same potential, 1 of 119 states and 1 of 15 tops were new or over 0.05 eV lower."], "sites": [{"site_under_the_outermost_atoms_Å": 0.0, "the_guest_lies": "in the site", "formation_energy_eV": {"rev-vdW-DF2": 2.17, "RPBE": 2.13, "BEEF-vdW": 2.14, "r²SCAN+rVV10": 2.34, "range": "0.21 eV, 10% of their mean size", "signs": "agree"}, "energy_over_that_at_3.2_Å_eV": {"rev-vdW-DF2": 0.26, "RPBE": 0.24, "BEEF-vdW": 0.19, "r²SCAN+rVV10": 0.25, "range": "0.07 eV, 30% of their mean size", "signs": "agree"}, "in_rev-vdW-DF2": {"move_off_the_site_Å": 0.28, "height_over_the_clean_face's_outermost_atoms_Å": 0.27, "nearest_neighbours_Å": {"Mo": [2.64, 2.64, 2.68, 2.71, 2.91, 2.91]}, "bader_charge_e": 0.32, "largest_move_of_a_film_atom_Å": 0.08, "it_and_its_neighbours_Å": "Nb 0.00 0.00 0.27; Mo 1.88 1.65 -0.58; Mo -0.92 -2.32 -0.58; Mo 0.64 -0.45 -2.30; Mo 2.11 -1.49 -0.55; Mo -0.85 2.10 -1.56; Mo -2.27 0.10 -1.56"}}, {"site_under_the_outermost_atoms_Å": 3.2, "the_guest_lies": "in the site", "formation_energy_eV": {"rev-vdW-DF2": 1.91, "RPBE": 1.89, "BEEF-vdW": 1.95, "r²SCAN+rVV10": 2.09, "range": "0.20 eV, 10% of their mean size", "signs": "agree"}, "in_rev-vdW-DF2": {"move_off_the_site_Å": 0.08, "height_over_the_clean_face's_outermost_atoms_Å": -3.15, "nearest_neighbours_Å": {"Mo": [2.69, 2.75, 2.75, 2.78, 2.79, 2.79, 2.81, 2.81, 2.83, 2.83, 2.84, 2.84]}, "bader_charge_e": 0.57, "largest_move_of_a_film_atom_Å": 0.14, "it_and_its_neighbours_Å": "Nb 0.00 0.00 -3.15; Mo -2.09 1.47 -2.31; Mo 2.14 0.00 -1.43; Mo 0.72 -2.02 -1.43; Mo 2.13 -1.51 -4.09; Mo -0.75 -2.53 -4.08; Mo 2.13 1.55 -4.08; Mo 0.63 2.62 -2.34; Mo -2.26 -1.47 -2.34; Mo -0.74 2.02 -4.99; Mo -2.15 0.02 -4.99; Mo 0.73 -0.52 -5.84; Mo -0.69 0.49 -0.44"}}], "run_times": ["rev-vdW-DF2 single points on a crystal at several volumes in VASP, 3 runs (1 to 8 atoms): 382 to 710 s each on 16 vCPUs (AMD EPYC).", "RPBE single points on a crystal at several volumes in VASP, 3 runs (1 to 8 atoms): 23 to 120 s each on 16 vCPUs (AMD EPYC, Intel Xeon).", "BEEF-vdW single points on a crystal at several volumes in VASP, 3 runs (1 to 8 atoms): 380 to 517 s each on 16 vCPUs (AMD EPYC, Intel Xeon).", "r²SCAN+rVV10 single points on a crystal at several volumes in VASP, 3 runs (1 to 8 atoms): 96 to 455 s each on 16 vCPUs (AMD EPYC).", "a search with the learned potential PET-MAD, 3 runs (52 atoms): 41 to 55 s each on 16 vCPUs (AMD EPYC).", "rev-vdW-DF2 relaxation of a slab in VASP, with the learned potential PET-MAD choosing the steps, 4 runs (52 atoms): 652 to 1,200 s each on 16 vCPUs (AMD EPYC).", "rev-vdW-DF2 single point on a slab in VASP, with Bader's charges by critic2, 3 runs (52 atoms): 709 to 1,105 s each on 16 vCPUs (AMD EPYC).", "RPBE, BEEF-vdW and r²SCAN+rVV10 single points on a slab in VASP, 3 runs (52 atoms): 1,827 to 4,078 s each on 16 vCPUs (AMD EPYC).", "rev-vdW-DF2 test for spin in VASP, 3 runs (52 atoms): 1,137 to 2,279 s each on 16 vCPUs (AMD EPYC, Intel Xeon)."]}